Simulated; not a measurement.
{"formula": "K7CaGd2B15O30", "space_group": "R32", "property": "a calculation that gave no result", "of": {"calculation": "the vibrations' shifts with pressure"}, "method": {"name": "the vibrations' shifts with pressure, for the crystal as relaxed in r²SCAN", "program": "dft"}, "notes": ["The remaining notes are on the crystal's structure and ground state.", "The gap in r²SCAN is typically 20 to 30% too narrow, by our tests.", "r²SCAN can choose the wrong magnetic order, or give one to a crystal that really has none."], "caution": "The crystal's structure or ground state is in some doubt; see the notes after the results.", "structure": {"cell": {"a": 13.43, "c": 14.934}, "sites": [["K", "3a", 0, 0, 0], ["K", "9d", 0.4967, 0, 0], ["K", "9e", 0.4687, 0, 0.5], ["Ca", "3b", 0, 0, 0.5], ["Gd", "6c", 0, 0, 0.2768], ["B", "9d", 0.7529, 0, 0], ["B", "18f", 0.0801, 0.5626, 0.2741], ["B", "18f", 0.0972, 0.8679, 0.1385], ["O", "18f", 0.0061, 0.8206, 0.0796], ["O", "18f", 0.0122, 0.4971, 0.2018], ["O", "18f", 0.0286, 0.5928, 0.3407], ["O", "18f", 0.0569, 0.1659, 0.2022], ["O", "18f", 0.0685, 0.1426, 0.6119]], "relaxed_in": "r²SCAN", "starting_structure": "a measured one from the Crystallography Open Database"}, "ground_state": {"method": "r²SCAN", "program": "dft", "energy_above_hull_meV_per_atom": 6, "magnetic_order": "ferromagnetic", "kind_of_order_is_decided_in_this_method": false}, "notes_on_the_results": {"notes": ["No shifts with pressure are given, since the structure rearranges, with atoms moving by up to 0.13 Å.", "The remaining notes are on the crystal's structure and ground state.", "The magnetic order is undecided, since the lowest states are too close to rank with confidence."]}, "run_times": {"this_calculation": ["r²SCAN relaxation in a fixed cell, 7 runs (55 atoms, 54 k-points, spin-polarised): from 81 s (3 steps) to 9.3 min (6 steps) on 16 vCPUs (Intel Xeon), summing to 26 min."]}}